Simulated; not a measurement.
{"formula": "La3In4Al2", "space_group": "C2/m", "property": "Bader charges", "method": {"name": "r²SCAN, with Bader's analysis of the density", "program": "our DFT code", "known_error": "In our tests on over 100 crystals, our DFT code's and VASP's mean charges of an element differed by 0.01 e in the median, and by about 0.3 e at most, in perchlorates, where our DFT code's match a calculation with all the electrons."}, "notes": ["Sites are numbered by element in the order of the structure's list, and are given only where an element's atoms differ by 0.05 e or more.", "A Bader charge is not an oxidation state: in a salt it's usually smaller, and in an alloy it also counts how the atoms share the space.", "Our own script averages the atoms' charges, and gives any maximum of the density on a bond between two like atoms of a non-metal or metalloid to those atoms.", "Electrons between the atoms, as in an electride, count as an atom's unless the density has a maximum there."], "caution": "The crystal's structure or ground state is in some doubt; see the notes after the results.", "values": {"mean_charges_e": {"La": 1.28, "In": -0.99, "Al": 0.07}, "charges_of_unlike_sites_e": {"In1": -1.11, "In2": -0.87}, "mean_basin_volumes_Å3": {"La": 25.1, "In": 31.3, "Al": 21.5}}, "structure": {"cell": {"a": 11.632, "b": 4.836, "c": 9.267, "beta": 110.99}, "sites": [["La", "2a", 0, 0, 0], ["La", "4i", 0.3327, 0, 0.3338], ["In", "4i", 0.0663, 0, 0.395], ["In", "4i", 0.2959, 0, 0.9553], ["Al", "4i", 0.3968, 0, 0.7261]], "relaxed_in": "r²SCAN", "starting_structure": "a calculated one from the Alexandria database"}, "ground_state": {"method": "r²SCAN", "program": "our DFT code", "energy_above_hull_meV_per_atom": 28, "magnetic_order": "none"}, "notes_on_the_results": {"notes": ["The remaining notes are on the crystal's structure and ground state.", "Started from a learned potential's guess instead, DFT relaxes the crystal into another form, with space group C2/m and 28.26 Å³ per atom, which is 8 meV per atom lower, and which the energy above the hull doesn't count."]}, "run_times": {"this_property": ["Our DFT code, r²SCAN single point with Bader charges (9 atoms, 400 k-points): 14 s on 16 vCPUs (Intel Xeon)."]}}